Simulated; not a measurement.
{"formula": "Ni2PdB", "space_group": "Cmcm", "property": "Bader charges", "method": {"name": "r²SCAN, with Bader's analysis of the density", "program": "our DFT code", "known_error": "In our tests on over 100 crystals, our DFT code's and VASP's mean charges of an element differed by 0.01 e in the median, and by about 0.3 e at most, in perchlorates, where our DFT code's match a calculation with all the electrons."}, "notes": ["A Bader charge is not an oxidation state: in a salt it's usually smaller, and in an alloy it also counts how the atoms share the space.", "Our own script averages the atoms' charges, and gives any maximum of the density on a bond between two like atoms of a non-metal or metalloid to those atoms.", "Electrons between the atoms, as in an electride, count as an atom's unless the density has a maximum there."], "structure": {"cell": {"a": 2.962, "b": 8.32, "c": 6.663}, "sites": [["Ni", "8f", 0, 0.1468, 0.0657], ["Pd", "4c", 0, 0.4311, 0.25], ["B", "4c", 0, 0.7249, 0.25]], "relaxed_in": "r²SCAN", "starting_structure": "a calculated one from the Alexandria database"}, "values": {"mean_charges_e": {"Ni": 0.13, "Pd": -0.17, "B": -0.09}, "mean_basin_volumes_Å3": {"Ni": 9.9, "Pd": 14.3, "B": 7.0}}, "ground_state": {"method": "r²SCAN", "program": "our DFT code", "energy_above_hull_meV_per_atom": 49, "magnetic_order": "none"}, "run_times": {"this_property": ["Our DFT code, r²SCAN single point with Bader charges (8 atoms, 1,080 k-points): 21 s on 4 vCPUs (AMD EPYC)."]}}